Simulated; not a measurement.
{"formula": "MnRhGe", "space_group": "Ima2", "property": "orbital make-up of the electronic states", "method": {"name": "r²SCAN, with Löwdin's projections of the states", "program": "our DFT code", "known_error": "In our tests on 61 crystals, our DFT code and VASP agreed within 0.05 eV on a centre and 1 point on a share nine times in ten, but another choice of orbitals often changes a share by 10 to 60% of itself, and typically moves a centre by 0.1 eV, or by 0.3 for an early metal's d and 0.7 for a metal's p."}, "notes": ["Our DFT code projects the states on free atoms' orbitals, made orthogonal by Löwdin's method, and our own script averages over energy, so counts and shares are approximate.", "A shell's centre is the mean energy of the middle 80% of its filled states, over all its element's atoms, and its marks are the means around their 10% and 90% points. Its count includes its share of the bonds, so a formally empty shell has one too.", "Energies are from the Fermi level, and states are counted down to −12 eV, or −17 for Ge 4s and Ge 4p. A shell may have gaps between its marks, so its centre is a mean and needn't be a level. Weight in a distant band can pull a mark far out, and the centre too.", "Densities of states are of both spins, and are converged to about 5%, except beside narrow peaks and in dips. Those at the Fermi level are averaged over about 0.1 eV, so beside a steep edge they take in its tail.", "The rest of the states lies in shells that aren't named, such as most elements' outer s, or in no orbital, as between the atoms. Most metals' empty p shells aren't projected on, so their neighbours' counts and shares take in part of that weight.", "The remaining notes are on the crystal's structure and ground state.", "r²SCAN can give a metal moments that are too large, or that the real one lacks, and can choose the wrong order.", "r²SCAN's large moments on Mn made several metals' volumes over 5% too large in our tests."], "values": {"filled_shells": {"Mn 3d": {"electrons_per_atom": 5.5, "centre_eV": -3.28, "lower_mark_eV": -4.9, "upper_mark_eV": -1.5}, "Rh 4d": {"electrons_per_atom": 8.4, "centre_eV": -3.11, "lower_mark_eV": -5.4, "upper_mark_eV": -1.3}, "Ge 4s": {"electrons_per_atom": 1.4, "centre_eV": -9.82, "lower_mark_eV": -11.0, "upper_mark_eV": -4.6}, "Ge 4p": {"electrons_per_atom": 3.1, "centre_eV": -4.17, "lower_mark_eV": -6.3, "upper_mark_eV": -1.1}}, "states_at_the_fermi_level_per_eV_per_atom": 0.37, "mean_states_per_eV_per_atom_in_ranges_from_the_fermi_level": {"−1.5 to 0 eV": 0.49, "−0.3 to 0 eV": 0.25, "0 to 0.3 eV": 0.42, "0 to 1.5 eV": 0.54}, "shares_at_the_fermi_level_percent": {"Rh 4d": 39, "Mn 3d": 29, "Ge 4p": 21, "Ge 4s": 3, "the rest": 7}, "states_at_the_fermi_level_per_eV_per_atom_of_its_element": {"Mn 3d": 0.33, "Rh 4d": 0.43, "Ge 4s": 0.038, "Ge 4p": 0.23}}, "structure": {"cell": {"a": 7.172, "b": 11.254, "c": 6.553}, "sites": [["Mn", "4b", 0.25, 0.0072, 0], ["Mn", "4b", 0.25, 0.2163, 0.3717], ["Mn", "4b", 0.25, 0.6935, 0.8926], ["Rh", "4a", 0, 0, 0.3358], ["Rh", "8c", 0.0301, 0.6281, 0.223], ["Ge", "4b", 0.25, 0.0245, 0.5943], ["Ge", "8c", 0.0043, 0.6672, 0.5917]], "relaxed_in": "r²SCAN", "starting_structure": "a measured one from the Crystallography Open Database"}, "ground_state": {"method": "r²SCAN", "program": "our DFT code", "energy_above_hull_meV_per_atom": 0, "magnetic_order": "ferromagnetic"}, "notes_on_the_results": {"notes": ["Within 1.5 eV of the Fermi level the density of states, per eV and atom and averaged over about 0.1 eV, is highest (1.05) at the lower end of that range. Within 1.5 eV of the Fermi level it is lowest (0.21) at −0.25 eV."]}, "run_times": {"this_property": ["Our DFT code, r²SCAN single point with density of states (18 atoms, 7×7×7 k-mesh, 12×12×12 k-mesh for the density of states, spin-polarised): 5.3 min on 16 vCPUs (AMD EPYC)."]}}